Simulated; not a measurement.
{"film": "TiSi2", "face": "C49-TiSi₂(021)", "precursor": "TiCpCl3", "co_reactants": ["SiH3CH3"], "abbreviations": {"CpH": "cyclopentadiene, C5H6", "Cp": "cyclopentadienyl, C5H5"}, "about": "A calculated cycle of thermal atomic layer deposition (ALD), in growth on one face of the film itself, so it says nothing of nucleation on another material. Its values are calculated, and use a measurement only where they say so. The precursor and the process may never have been tried, and volatility wasn't calculated. * marks an adsorbed species, (g) a gas and (s) a solid. Formulas show which atoms are joined, and no multiple bonds.", "caveat": "In rev-vdW-DF2's tests of this slab with Cl, CO and an adatom, a finer k-mesh than the energies' moved an energy of adsorption by up to 0.010 eV (0.7%), a wider cell (where the site was the same) by 0.01 eV (0.8%), and more held layers by 0.04 eV (3.3%), where the percentages are of those energies' mean size. By rev-vdW-DF2's static energies this ending would take up more Si even at the film's Si-poor limit, so a lone fragment here binds to a face that would probably be partly covered. The solid TiSi2 of a cycle's reactions is the usual form, against which this one's static energy is -0.015 eV an atom in rev-vdW-DF2. The film is taken to be this form of the crystal, though it may grow in another, or be amorphous.", "series": ["Thermal ALD on C49-TiSi₂(021) with SiH3CH3, in which the metal's precursor changes", "Thermal ALD on C49-TiSi₂(021) from TiCpCl3, in which the co-reactant changes", "Thermal ALD from TiCpCl3 and SiH3CH3, in which the film or its face changes"], "conditions": "TiCpCl3 at 10 Pa for 2 s, then SiH3CH3 at 100 Pa for 10 s, each followed by 5 s in vacuum.", "method": {"slab": "The slab was cut from the crystal at rev-vdW-DF2's lattice (a = 3.537, b = 13.585, c = 3.572 Å), and is 8.6 Å thick, with its lowest 56% of atoms held and Si outermost. In rev-vdW-DF2 it had the lowest surface energy, by only 0.1%, of 34 endings of 9 low-index faces that aren't polar, each in its smallest cell, at chemical potentials midway between those of the film's equilibria with its two neighbouring solids.", "dft": "Plane-wave PAW DFT in our DFT code. Each adsorbed fragment and each step was calculated alone on a slab about 11 to 14 Å wide. Learned potentials proposed poses and paths, and rev-vdW-DF2 gave the structures and the adsorbates' harmonic vibrations. r²SCAN+rVV10, optB88-vdW and RPBE are single points on those. optB88-vdW is close kin to rev-vdW-DF2, so their agreement shows little. RPBE has no dispersion, and can leave a molecule unbound on those structures, which acts as a false barrier to its landing, so its kinetics means little for bulky precursors.", "network": "The steps were listed by rule: the loss of each ligand, the scissions of small fragments, chosen transfers of H and of ligands, and the ways to volatile products. A step outside that list may be faster. A metal complex or silane that any of our cycles doses is taken only in the pose in which it lands, even where a step makes it on the face. Some have a form that is lower by 0.2 to about 2 eV, so such a step can be far too slow. A larger ligand breaks down only by the one or two routes that a rough search with the learned potential PET-MAD found easiest, and takes H in one order. That choice matters: for one Ru precursor, adding other cycles' carbon fragments cut the growth 7 to 600 times, and the precursor's own deposition thousands of times.", "rates": "Harmonic transition-state theory, on the adsorbates' own modes less a saddle's lowest, with those under 50 cm⁻¹ raised to that, and ideal gases with their full entropy. There's no tunnelling, and equivalent paths count once. Diffusion and a molecule's landing in its adsorbed state are assumed to have no barrier. An atom joins or leaves a solid, with no barrier, as a bare adatom. On a flat face a lone one usually lies well above the solid, so the last ligand may leave more easily at a real step or island. A metal atom can also do so with one of the face's O, as at a kink, and in a further run with one halogen. Either can give etching, which may or may not be real. Where DFT's layers of a compound film's own elements, or of Al or Zn, gather into islands, atoms also pass straight between those and the solids, which can speed etching as well as growth, though a step's values are a lone adatom's. Other atoms first have to leave theirs.", "simulation": "Our own mean-field rate equations, with 15 sites a nm² and nothing fitted to measurements, ran from the clean face for up to 100 cycles. Residues can go on building up for thousands, so even a growth that isn't marked as still changing may later fall, or stop. By-products never return, one with a metal, Si or B but no C or H leaves no faster than its vapour pressure in that functional allows (where it isn't also a reactant, and the calculated solids and 100 Pa of O2 can make it up; RPBE's is often many powers of ten above the others', and can give false etching), and the face keeps its structure. In a cycle, residues stay on top and block the face, and a solid that their chemical potentials favour is only noted. The precursor was also run by itself, on the steps that all its cycles on this face share, and once more with its metal's carbides, nitrides, oxides and phosphides free to grow and one atomic layer of the film within reach. Any carbon of its own can also become graphite, with no barrier, in a third such run, and in no other. In those three its own O, and its N except on a nitride, are crowded as its other fragments are. No other solid has a surface of its own, so the model can miss the growth of an oxide that ends a real window. The cycles ended sooner only where they repeated exactly, or were very slow to integrate. Any others are marked as still changing if their deposit varied by over 5% plus 0.005 atoms a nm² in the last 30, unless they swing. A swing's mean can depend on the time steps. The metal and each calculated compound of the film's two elements can grow, with no barrier to nucleation or to mixing, though a bare metal atom reaches a compound only through its pure solid, and one atomic layer of the earlier film can react in each cycle, or in the whole of a reactant's run by itself. Many windows rest on that depth. Si or B that nothing takes up stays adsorbed, so its dose limits itself by assumption. Bare foreign adatoms that are under 1e-20 a site name no solid, unless the face also holds islands of them, or bare carbon chains.", "crowding": "A fragment's binding weakens as in DFT's layers of it, or of one with the same two or more atoms other than H, and steeply beyond the densest, which a small cell can make too sharp for a large ligand. Any other, and NH3, is raised by the layer's spreading pressure times its van der Waals footprint, and if it's volatile by at most its binding. Any attraction in DFT's layers is left out, unless single atoms gather into islands. A gas with a calculated vapour pressure counts as volatile above 1e-4 Pa, a sharp switch that can itself start or stop the growth. Only this cycle's own layers lend their curves, so another cycle on this face may crowd the same fragment differently. A molecule that may lie on top of the layer takes almost no room, so one that evaporates slowly can pile up past a layer. A metal complex's saddle is raised as its reactants are, and any other by the mean of its two sides. There are no hydrogen bonds between unlike species, so NH3 and H2O are hindered too much. In 5678 of our rev-vdW-DF2 calculations of a fragment or a saddle in a layer of another, made after this rule was chosen, the mean rise was 0.52 eV, and 0.80 eV by this rule, whose mean error was 0.50 eV (77% of the rises' mean size). 40% of those layers were of O, CO, Cl or F, and 75% on pure metals. A full layer can jam, since a step's products need their whole size in it, which can give a false lack of growth. Growth can be very sensitive to those sizes: making one residue 7% smaller cut one cycle's a hundredfold, and giving fragments that differ only in H their own sizes, in place of one, moved some onsets by over 200 K, in several functionals alike. The model also assumes that H crowds only H, that bare metal atoms crowd only each other, that a co-reactant's own O, N, halogen, Si, B, Al or Zn species crowd only each other (but for O beside a halide or oxide precursor), and that all the rest crowd each other. In DFT's layers those groups do crowd each other. The assumption stands in for a real layer's defects and for reactions on top of it, so the groups' amounts can add up to more than a real face holds. One further run has a single group. Where a layer was calculated in two cells, and its lone fragment binds more strongly in the wider one than in the narrower, that gain is left out, as is any smaller repulsion."}, "checks_against_measurements": ["This model missed our pass mark against published processes (70% of each outcome right, and temperatures within 50 K, better than guessing their median and 75% in order). So did an earlier version, whose cases guided its changes. It ran at its own doses, on flat faces, and is fitted to no case, but wasn't built blind to any. Growth counted, self-limited or not, at any temperature that the paper tried, unless one foreign solid stayed favoured. The figures are rev-vdW-DF2's. Its new cases are too few for a pass. Of 6 processes that grew the metal, it grew it in 3, but all of those are just old cases with one more dose. In 6 that grew an oxide or a nitride, it grew no metal, but nothing else either. For 7 precursors, its temperatures of decomposition were a mean 219 K from the published ones (42% of the absolute temperature; +162 K with its sign), or 120 K (23%; +40 K) if their carbon can become graphite, against 85 K for guessing their median. Many of the published ones are only upper bounds, and one is disputed. On the old cases, which are no test of the changes, it grew the metal in 19 of the 24 that did (RPBE in 4, and rev-vdW-DF2 in 2 if every adsorbate crowds every other), and wrongly in 3 of the 11 that didn't. It was off by 78 K (16%; +58 K) in 18 lowest reported temperatures of growth, against 47 K for guessing, and by 267 K (50%; +255 K) in 8 of decomposition, or 126 K (24%; +37 K) with graphite, against 86 K. Temperatures outside 50 to 650 °C count as those ends, and without graphite 9 of the 15 precursors didn't decompose below 650 °C. Most of the processes that grew the metal burn the ligands of Ru, Rh or Ir, and none confirms the model's growth from a chloride, or of a silicide or an aluminide.", "The model also missed our pass mark on published processes for Co, Cu, Ni, Pt, W and four nitrides, with no silicide or aluminide among them. They were listed beforehand, but the model was then changed after runs on closely related cycles, and a few weren't calculated. In rev-vdW-DF2 it grew the metal in 13 of 15 that did (7 if every adsorbate crowds every other, and 4 in RPBE), though two of those were only a Cu precursor's own decomposition. The count stayed at 13 until more of nitrogen's steps were added, which made it 14, but that came after these results had been seen, so the gain is no test. It grew the metal in just 2 of 12 more that had been set aside as poorer tests. It grew a conducting nitride in 2 of 10 that did, and only from 450 °C. Of 28 that gave an oxide, another nitride or nothing, it wrongly grew the conductor in 11 (4 with that crowding), and nothing in 14. With O₂ or O₃ as the only co-reactant, all 12 processes of Co, Cu, Ni and W really gave oxides, but it gave the metal in 7. It was off by a mean 122 K (23% of the absolute temperature; +89 K with its sign) in 11 lowest reported temperatures of growth, most of all on the nitrides, against 79 K for guessing their median. In 11 temperatures of decomposition, many only bounds and none on Cu or Ni, it was off by 264 K (51%; +264 K), or 135 K (26%; +84 K) with graphite, against 66 K. Those figures count as 650 °C the 2 that didn't grow below that, and the 7 that didn't decompose (1 with graphite).", "Against the tabulated enthalpies of 26 whole reactions of 12 precursors (halides, carbonyls and RuO₄), for each molecule of precursor, the mean absolute error was 1.57 eV (47% of the mean size) in rev-vdW-DF2, 1.59 (47%) in r²SCAN+rVV10, 1.94 (57%) in optB88-vdW and 1.76 (52%) in RPBE. Every one was too far uphill in every method, so the methods' spread doesn't show this error. VASP repeated three of them in all but RPBE, and was a further 0.05 to 0.36 eV uphill (2% to 13% of the error). In rev-vdW-DF2, 93 differences between them of over 0.3 eV (5.1 on average) were 15% off, and 95% had the right sign. So rev-vdW-DF2 missed our pass mark (0.5 eV and 15%). For 3 that burn two precursors' ligands, the mean absolute error was 5.53 eV (8.9% of the mean size) in rev-vdW-DF2, 4.46 (7.1%) in r²SCAN+rVV10, 5.67 (9.1%) in optB88-vdW and 4.88 (7.8%) in RPBE. So rev-vdW-DF2 missed our pass mark (the same).", "Against 15 barriers of small molecules on Ru, Rh, Ir and NiAl, derived from measurements (three are those of functionals that match molecular beams, one of them RPBE), the mean absolute error was 0.41 eV (46% of the mean size) in rev-vdW-DF2, 0.50 (55%) in r²SCAN+rVV10, 0.35 (39%) in optB88-vdW and 0.16 (18%) in RPBE. On average rev-vdW-DF2 put the 7 from the gas 0.56 eV (77%) too low, the 5 splittings on the surface 0.29 eV (31%) too low and the 3 recombinations 0.28 eV (22%) too high. In rev-vdW-DF2, 29 differences between them of over 0.2 eV (0.87 on average) were 58% off, and 86% had the right sign. So rev-vdW-DF2 missed our pass mark (0.2 eV and 25%, with differences under 50% off and 85% right in sign). RPBE met it. Trends between faces are barely tested. No measured case had a halogen, a precursor or a large ligand, or was on Mo or a silicide.", "Against 9 binding energies of H, O and small molecules on Ru, Rh and Ir, derived from measurements, the mean absolute error was 0.33 eV (29% of the mean size) in rev-vdW-DF2, 0.49 (43%) in r²SCAN+rVV10, 0.33 (29%) in optB88-vdW and 0.29 (25%) in RPBE. In rev-vdW-DF2, all of them were too strong. RPBE's error is mostly that of NH₃ and two alkanes, which it binds too weakly or not at all. In rev-vdW-DF2, 7 differences between them of over 0.2 eV (0.61 on average) were 25% off, and 100% had the right sign. So rev-vdW-DF2 missed our pass mark (0.2 eV and 25%, with differences under 50% off and 85% right in sign). Trends between faces are barely tested. No measured case had a halogen, a precursor or a large ligand, or was on Mo or a compound."], "this_network": {"fragments": 93, "steps": {"with a saddle": 123, "with no saddle on their lowest proposed path": 2, "with an estimated top": 5, "dropped, since a fragment of theirs falls apart by itself": 1}, "layers": 14}, "how_steps_are_given": "Each functional's list is the reaction energy and the barrier (electronic, in eV), and log10 of the rate constant per second at 200, 300 and 400 °C. All are for the bare face, and count from reactants that lie apart, so crowding changes them. A rate is the constant times each reactant's coverage, and a landing's is for one site at its dose's pressure. The bonds and the prefactor are rev-vdW-DF2's, and the prefactor goes with the electronic barrier at 300 °C. The lists of fastest steps rank only scissions, chosen transfers and desorption, and not additions or most other reverse steps, which may be faster.", "cycle": {"simulation": "rev-vdW-DF2's at 400 °C", "outcome": "no growth of TiSi2, with solid SiC favoured", "route": "A closed route for one unit of film, which doesn't run at any useful rate. It's pieced together from the commonest steps in any of that simulation's cycles, with a preference for taking up a co-reactant and for ordinary by-products.", "net": {"reaction": "TiCpCl3(g) + 7/2 SiH3CH3(g) → TiSi2(s) + 17/6 CH3CCH(g) + 3/2 SiCl2(g) + 22/3 H2(g)", "electronic energy, and free energy at 200, 300 and 400 °C with each gas at 1 bar, in eV": {"rev-vdW-DF2": [9.32, 4.14, 3.23, 2.3], "r²SCAN+rVV10": [10.66, 5.48, 4.57, 3.64], "optB88-vdW": [9.7, 4.51, 3.6, 2.68], "RPBE": [9.16, 3.98, 3.07, 2.14]}, "agreement": "The functionals agree on the sign at 300 °C, where they differ by up to 1.50 eV, or 41% of its mean size.", "by_other_methods": {"about": "Enthalpy at 298 K, partly from measurement. The gases and the solid's free atoms are in each method, in Gaussians, with rev-vdW-DF2's vibrations. The atoms condense by their elements' measured enthalpies of sublimation (CRC Handbook, 2000), and a compound forms from its elements in rev-vdW-DF2. It has no spin–orbit coupling, whose lowering of a heavy atom would put deposition further downhill. No rate or simulation uses it. Against the tabulated enthalpies of 12 reductions of gaseous halides and oxides by H₂, the mean absolute error was 0.46 eV (20% of the mean size) in ωB97M-V, 0.55 (23%) in ωB97M(2) and 0.35 (15%) in CCSD(T). So ωB97M-V missed our pass mark (0.5 eV and 15%). On the 26 reactions by which the slabs' methods were checked, the mean absolute error was 0.72 eV (21% of the mean size) in ωB97M-V, 0.85 (25%) in ωB97M(2) and 0.32 (9.4%) in CCSD(T). On the 3 that burn ligands, the mean absolute error was 1.68 eV (2.7% of the mean size) in ωB97M-V, 1.68 (2.7%) in ωB97M(2) and 0.32 (2.1%) in CCSD(T) (on the 1 that gave a value). No scored case had Rh or Ir.", "enthalpy_at_25_°C_eV": {"CCSD(T)": 8.46, "ωB97M-V": 8.14, "ωB97M(2)": 8.67}}}, "doses": [{"dose": "TiCpCl3", "sum": "TiCpCl3(g) + 7/2 Si* → TiSi2(s) + 1/5 CHCCCHC* + 3/2 SiCl2(g) + CCHCHC* + 13/10 H2(g)", "steps": [{"step": "TiCpCl3(g) → TiCpCl3*", "rev-vdW-DF2": [-0.49, 0.0, 3.7, 3.5, 3.0], "r²SCAN+rVV10": [-0.74, 0.0, 3.7, 3.7, 3.7], "optB88-vdW": [-0.54, 0.0, 3.7, 3.7, 3.4], "RPBE": [0.87, 0.87, -10.3, -8.5, -7.2]}, {"step": "TiCpCl3* → TiCpCl2* + Cl*", "note": "Its top is the highest of several saddles.", "rev-vdW-DF2": [-1.94, 0.15, 10.8, 11.1, 11.2], "r²SCAN+rVV10": [-1.85, 0.2, 10.2, 10.6, 10.8], "optB88-vdW": [-1.88, 0.16, 10.6, 10.9, 11.1], "RPBE": [-1.34, 0.19, 10.3, 10.7, 10.9], "bonds_at_the_saddle": "Ti–Cl 2.43 Å", "log10_prefactor": 12.3}, {"step": "TiCpCl2* → TiCpCl* + Cl*", "rev-vdW-DF2": [-0.1, 1.06, 2.2, 4.1, 5.5], "r²SCAN+rVV10": [-0.15, 1.01, 2.7, 4.6, 5.9], "optB88-vdW": [-0.02, 1.13, 1.4, 3.5, 4.9], "RPBE": [-0.1, 0.61, 7.0, 8.1, 8.9], "bonds_at_the_saddle": "Ti–Cl 3.03 Å", "log10_prefactor": 13.5}, {"step": "TiCpCl* → TiCl* + (Cp)*", "note": "Its top is the highest of several saddles.", "rev-vdW-DF2": [1.04, 1.42, -1.0, 1.6, 3.4], "r²SCAN+rVV10": [1.1, 1.43, -1.1, 1.6, 3.4], "optB88-vdW": [1.06, -1.3, 1.4, 3.2], "RPBE": [0.79, 1.04, 3.2, 5.0, 6.3], "bonds_at_the_saddle": "Ti–C 3.35 Å", "log10_prefactor": 14.1}, {"step": "(Cp)* → cyclo[CCHCHCHCH]* + H*", "rev-vdW-DF2": [-0.24, 0.86, 5.6, 7.0, 7.9], "r²SCAN+rVV10": [0.94, 4.7, 6.2, 7.3], "optB88-vdW": [-0.09, 0.89, 5.3, 6.7, 7.7], "RPBE": [0.19, 0.8, 6.3, 7.5, 8.4], "bonds_at_the_saddle": "C–H 1.65 Å", "log10_prefactor": 14.5}, {"step": "cyclo[CCHCHCHCH]* → cyclo[CCCHCHCH]* + H*", "rev-vdW-DF2": [-0.4, 0.26, 11.3, 11.6, 11.8], "r²SCAN+rVV10": [-0.45, 0.28, 11.0, 11.4, 11.7], "optB88-vdW": [-0.4, 0.26, 11.3, 11.6, 11.9], "RPBE": [-0.39, 0.07, 13.0, 13.1, 13.1], "bonds_at_the_saddle": "C–H 1.54 Å", "log10_prefactor": 13.9}, {"step": "cyclo[CCCHCHCH]* → CCHCHCHC*", "rev-vdW-DF2": [0.38, 1.5, -1.7, 1.1, 3.0], "r²SCAN+rVV10": [1.6, -2.7, 0.2, 2.3], "optB88-vdW": [0.31, 1.4, -0.6, 2.0, 3.8], "RPBE": [0.23, 1.25, 1.0, 3.3, 4.9], "bonds_at_the_saddle": "C–C 1.97 Å", "log10_prefactor": 14.3}, {"step": "CCHCHCHC* → CHCHCHC* + C*", "rev-vdW-DF2": [-0.29, 1.02, 2.1, 4.0, 5.4], "r²SCAN+rVV10": [-0.24, 1.11, 1.2, 3.2, 4.7], "optB88-vdW": [-0.28, 0.94, 3.0, 4.7, 6.0], "RPBE": [0.06, 1.01, 2.2, 4.1, 5.4], "bonds_at_the_saddle": "C–C 2.16 Å", "log10_prefactor": 13.0}, {"step": "CHCHCHC* → CCHCHC* + H*", "rev-vdW-DF2": [0.05, 0.71, 7.0, 8.0, 8.8], "r²SCAN+rVV10": [-0.16, 0.75, 6.5, 7.7, 8.5], "optB88-vdW": [0.01, 0.76, 6.4, 7.5, 8.4], "RPBE": [-0.06, 0.76, 6.4, 7.6, 8.4], "bonds_at_the_saddle": "C–H 1.63 Å", "log10_prefactor": 14.3}, {"step": "TiCl* → Ti* + Cl*", "rev-vdW-DF2": [0.67, 1.21, -0.9, 1.4, 2.9], "r²SCAN+rVV10": [0.66, 1.35, -2.4, 0.1, 1.9], "optB88-vdW": [0.74, 1.2, -0.8, 1.4, 3.0], "RPBE": [0.89, 1.53, -4.3, -1.5, 0.5], "bonds_at_the_saddle": "Ti–Cl 2.95 Å", "log10_prefactor": 12.0}, {"step": "Cl* + Si* → SiCl*", "times": "3/2", "rev-vdW-DF2": [0.18, 0.89, 3.2, 4.9, 6.0], "r²SCAN+rVV10": [0.22, 1.03, 1.7, 3.6, 4.9], "optB88-vdW": [0.23, 0.97, 2.3, 4.1, 5.4], "RPBE": [-0.05, 0.72, 5.0, 6.3, 7.2], "bonds_at_the_saddle": "Si–Cl 2.57 Å", "log10_prefactor": 12.7}, {"step": "SiCl* + Cl* → SiCl2*", "times": "3/2", "rev-vdW-DF2": [0.72, 1.12, 0.7, 2.8, 4.3], "r²SCAN+rVV10": [0.73, 1.32, -1.5, 1.0, 2.7], "optB88-vdW": [0.6, 1.06, 1.4, 3.3, 4.7], "RPBE": [0.56, 1.22, -0.4, 1.9, 3.5], "bonds_at_the_saddle": "Si–Cl 2.38 Å", "log10_prefactor": 12.6}, {"step": "SiCl2* → SiCl2(g)", "times": "3/2", "rev-vdW-DF2": [2.13, 2.13, -4.8, -1.1, 1.5], "r²SCAN+rVV10": [2.53, 2.53, -9.1, -4.6, -1.5], "optB88-vdW": [2.08, 2.08, -4.3, -0.7, 1.9], "RPBE": [1.49, 1.49, 2.0, 4.5, 6.3], "log10_prefactor": 17.6}, {"step": "2 H* → H2*", "times": "13/10", "note": "Its top is the highest of several saddles.", "rev-vdW-DF2": [0.77, 0.95, 3.6, 5.5, 6.8], "r²SCAN+rVV10": [0.99, 1.16, 1.5, 3.7, 5.3], "optB88-vdW": [0.72, 0.92, 4.0, 5.9, 7.1], "RPBE": [0.57, 0.84, 4.9, 6.5, 7.7], "bonds_at_the_saddle": "H–H 0.77 Å", "log10_prefactor": 13.9}, {"step": "H2* → H2(g)", "times": "13/10", "rev-vdW-DF2": [0.05, 0.05, 11.1, 11.0, 11.0], "r²SCAN+rVV10": [0.04, 0.04, 11.2, 11.1, 11.0], "optB88-vdW": [0.06, 0.06, 11.0, 10.9, 10.9], "RPBE": [-0.01, 0.0, 11.7, 11.5, 11.4], "log10_prefactor": 11.5}, {"step": "Ti* → Ti(s)", "reaction_energy_eV": {"rev-vdW-DF2": 0.47, "r²SCAN+rVV10": 0.6, "optB88-vdW": 0.43, "RPBE": 0.49}}, {"step": "1/2 Ti(s) + Si* → 1/2 TiSi2(s)", "times": "2", "reaction_energy_eV": {"rev-vdW-DF2": -0.81, "r²SCAN+rVV10": -0.82, "optB88-vdW": -0.71, "RPBE": -0.78}}, {"step": "2 C* → C2*", "times": "3/5", "rev-vdW-DF2": [0.84, 1.72, -5.1, -1.9, 0.3], "r²SCAN+rVV10": [0.97, 1.95, -7.5, -3.9, -1.4], "optB88-vdW": [0.97, 1.79, -5.8, -2.5, -0.2], "RPBE": [0.67, 1.69, -4.8, -1.6, 0.5], "bonds_at_the_saddle": "C–C 1.94 Å", "log10_prefactor": 13.2}, {"step": "C2* + H* → CHC*", "times": "2/5", "rev-vdW-DF2": [-0.37, 0.89, 4.1, 5.8, 6.9], "r²SCAN+rVV10": [-0.26, 1.03, 2.7, 4.5, 5.9], "optB88-vdW": [-0.4, 0.88, 4.2, 5.8, 6.9], "RPBE": [-0.35, 0.99, 3.0, 4.9, 6.1], "bonds_at_the_saddle": "C–H 1.50 Å", "log10_prefactor": 13.6}, {"step": "CHC* → CH* + C*", "times": "1/5", "rev-vdW-DF2": [-0.67, 0.79, 4.9, 6.3, 7.3], "r²SCAN+rVV10": [-0.9, 0.72, 5.7, 7.0, 7.9], "optB88-vdW": [-0.71, 0.8, 4.8, 6.2, 7.2], "RPBE": [-0.62, 0.78, 5.0, 6.4, 7.4], "bonds_at_the_saddle": "C–C 1.98 Å", "log10_prefactor": 13.3}, {"step": "C2* + CH* → CHCC*", "times": "1/5", "rev-vdW-DF2": [-0.15, 1.34, -1.1, 1.4, 3.2], "r²SCAN+rVV10": [-0.05, 1.63, -4.2, -1.2, 1.0], "optB88-vdW": [-0.21, 1.31, -0.7, 1.7, 3.4], "RPBE": [-0.09, 1.5, -2.8, 0.0, 1.9], "bonds_at_the_saddle": "C–C 2.12 Å", "log10_prefactor": 13.2}, {"step": "CHCC* + CHC* → CHCCCHC*", "times": "1/5", "rev-vdW-DF2": [-0.2, 0.9, 3.3, 5.0, 6.1], "r²SCAN+rVV10": [-0.2, 0.99, 2.4, 4.2, 5.5], "optB88-vdW": [-0.17, 0.96, 2.7, 4.5, 5.7], "RPBE": [-0.14, 0.94, 2.9, 4.6, 5.8], "bonds_at_the_saddle": "C–C 1.84 Å", "log10_prefactor": 12.9}]}, {"dose": "SiH3CH3", "sum": "1/5 CHCCCHC* + 7/2 SiH3CH3(g) + CCHCHC* → 17/6 CH3CCH(g) + 6.033 H2(g) + 7/2 Si*", "steps": [{"step": "CHCCCHC* → CHCC* + CHC*", "times": "1/5", "rev-vdW-DF2": [0.2, 1.11, 2.3, 4.4, 5.8], "r²SCAN+rVV10": [0.2, 1.19, 1.5, 3.7, 5.2], "optB88-vdW": [0.17, 1.13, 2.1, 4.2, 5.6], "RPBE": [0.14, 1.09, 2.6, 4.6, 6.0], "bonds_at_the_saddle": "C–C 1.84 Å", "log10_prefactor": 14.1}, {"step": "CCHCHC* → CHCHC* + C*", "rev-vdW-DF2": [-0.46, 1.37, -1.1, 1.4, 3.2], "r²SCAN+rVV10": [-0.46, 1.48, -2.2, 0.5, 2.4], "optB88-vdW": [-0.51, 1.33, -0.6, 1.8, 3.5], "RPBE": [-0.29, 1.39, -1.3, 1.2, 3.0], "bonds_at_the_saddle": "C–C 2.14 Å", "log10_prefactor": 13.5}, {"step": "SiH3CH3(g) → SiH3CH3*", "times": "7/2", "rev-vdW-DF2": [-0.33, 0.0, 5.1, 5.0, 4.9], "r²SCAN+rVV10": [-0.33, 0.0, 5.1, 5.0, 4.9], "optB88-vdW": [-0.35, 0.0, 5.1, 5.0, 5.0], "RPBE": [0.3, 0.3, -1.1, -0.4, 0.2]}, {"step": "SiH3CH3* → SiH2CH3* + H*", "times": "7/2", "note": "Its top is the highest of several saddles.", "rev-vdW-DF2": [-1.14, 0.06, 11.8, 11.8, 11.8], "r²SCAN+rVV10": [-1.33, 0.0, 12.8, 12.6, 12.5], "optB88-vdW": [-1.06, 0.17, 10.6, 10.8, 10.9], "RPBE": [-1.01, 0.19, 10.4, 10.6, 10.8], "bonds_at_the_saddle": "Si–H 1.90 Å", "log10_prefactor": 12.3}, {"step": "SiH2CH3* → SiHCH3* + H*", "times": "7/2", "rev-vdW-DF2": [-0.07, 0.38, 9.5, 10.1, 10.5], "r²SCAN+rVV10": [-0.2, 0.41, 9.1, 9.8, 10.2], "optB88-vdW": [0.02, 0.47, 8.5, 9.2, 9.8], "RPBE": [-0.02, 0.46, 8.7, 9.4, 9.9], "bonds_at_the_saddle": "Si–H 1.83 Å", "log10_prefactor": 13.4}, {"step": "CHCHC* → CHCC* + H*", "rev-vdW-DF2": [0.44, 1.53, -1.4, 1.2, 3.0], "r²SCAN+rVV10": [0.39, 1.6, -2.2, 0.5, 2.4], "optB88-vdW": [0.44, 1.59, -2.0, 0.7, 2.6], "RPBE": [0.52, 1.63, -2.5, 0.3, 2.2], "bonds_at_the_saddle": "C–H 1.34 Å", "log10_prefactor": 14.6}, {"step": "SiHCH3* → SiCH3* + H*", "times": "7/2", "rev-vdW-DF2": [-0.45, 0.24, 11.6, 12.0, 12.3], "r²SCAN+rVV10": [-0.46, 0.37, 10.2, 10.9, 11.3], "optB88-vdW": [-0.38, 10.7, 11.3, 11.6], "RPBE": [-0.47, 0.24, 11.7, 12.0, 12.3], "bonds_at_the_saddle": "Si–H 2.17 Å", "log10_prefactor": 14.1}, {"step": "SiCH3* → CH3* + Si*", "times": "7/2", "rev-vdW-DF2": [0.03, 1.55, -3.1, -0.3, 1.7], "r²SCAN+rVV10": [-0.02, 1.71, -4.7, -1.6, 0.6], "optB88-vdW": [-0.01, 1.57, -3.4, -0.5, 1.6], "RPBE": [0.24, 1.6, -3.6, -0.7, 1.4], "bonds_at_the_saddle": "C–Si 2.29 Å", "log10_prefactor": 13.4}, {"step": "CH3* → CH2* + H*", "times": "7/2", "rev-vdW-DF2": [0.42, 0.92, 4.4, 5.9, 6.9], "r²SCAN+rVV10": [0.42, 1.0, 3.5, 5.1, 6.3], "optB88-vdW": [0.41, 0.94, 4.1, 5.7, 6.7], "RPBE": [0.51, 1.01, 3.4, 5.1, 6.2], "bonds_at_the_saddle": "C–H 1.79 Å", "log10_prefactor": 13.9}, {"step": "CH2* → CH* + H*", "times": "7/2", "rev-vdW-DF2": [-0.33, 0.75, 6.2, 7.3, 8.2], "r²SCAN+rVV10": [-0.45, 0.84, 5.2, 6.6, 7.5], "optB88-vdW": [-0.29, 0.82, 5.4, 6.8, 7.7], "RPBE": [-0.23, 0.87, 4.9, 6.3, 7.3], "bonds_at_the_saddle": "C–H 1.64 Å", "log10_prefactor": 14.0}, {"step": "CHC* → C2* + H*", "times": "31/15", "rev-vdW-DF2": [0.37, 1.25, 1.1, 3.2, 4.7], "r²SCAN+rVV10": [0.26, 1.29, 0.8, 2.9, 4.5], "optB88-vdW": [0.4, 1.29, 0.8, 2.9, 4.5], "RPBE": [0.35, 1.34, 0.1, 2.4, 4.0], "bonds_at_the_saddle": "C–H 1.50 Å", "log10_prefactor": 14.2}, {"step": "C2* → 2 C*", "times": "0.4333", "rev-vdW-DF2": [-0.84, 0.88, 4.4, 6.0, 7.1], "r²SCAN+rVV10": [-0.97, 0.98, 3.3, 5.1, 6.4], "optB88-vdW": [-0.97, 0.83, 4.9, 6.4, 7.5], "RPBE": [-0.67, 1.02, 2.9, 4.7, 6.0], "bonds_at_the_saddle": "C–C 1.94 Å", "log10_prefactor": 13.7}, {"step": "C2* + CH* → CHCC*", "times": "1.633", "values": "as above"}, {"step": "CHCC* + H* → CH2CC*", "times": "17/6", "rev-vdW-DF2": [0.19, 1.11, 1.7, 3.7, 5.1], "r²SCAN+rVV10": [0.24, 1.19, 0.9, 3.0, 4.5], "optB88-vdW": [0.18, 1.13, 1.5, 3.5, 4.9], "RPBE": [0.06, 1.05, 2.3, 4.2, 5.5], "bonds_at_the_saddle": "C–H 1.59 Å", "log10_prefactor": 13.5}, {"step": "CH2CC* + H* → CH3CC*", "times": "17/6", "rev-vdW-DF2": [-0.23, 0.86, 3.5, 5.1, 6.1], "r²SCAN+rVV10": [-0.08, 1.06, 1.4, 3.3, 4.6], "optB88-vdW": [-0.23, 0.93, 2.8, 4.5, 5.7], "RPBE": [-0.37, 0.95, 2.6, 4.3, 5.5], "bonds_at_the_saddle": "C–H 1.61 Å", "log10_prefactor": 12.6}, {"step": "CH3CC* + H* → CH3CCH*", "times": "17/6", "rev-vdW-DF2": [-0.02, 0.44, 8.3, 9.1, 9.7], "r²SCAN+rVV10": [-0.08, 0.49, 7.8, 8.7, 9.3], "optB88-vdW": [-0.04, 0.48, 7.9, 8.8, 9.4], "RPBE": [-0.19, 0.45, 8.2, 9.0, 9.6], "bonds_at_the_saddle": "C–H 1.54 Å", "log10_prefactor": 13.0}, {"step": "CH3CCH* → CH3CCH(g)", "times": "17/6", "rev-vdW-DF2": [2.24, 2.24, -5.2, -1.2, 1.6], "r²SCAN+rVV10": [2.43, 2.43, -7.2, -2.9, 0.2], "optB88-vdW": [2.18, 2.18, -4.5, -0.6, 2.1], "RPBE": [1.4, 1.4, 3.7, 6.1, 7.8], "log10_prefactor": 18.5}, {"step": "CH* + C* → CHC*", "times": "28/15", "rev-vdW-DF2": [0.67, 1.46, -2.6, 0.1, 2.0], "r²SCAN+rVV10": [0.9, 1.62, -4.4, -1.4, 0.7], "optB88-vdW": [0.71, 1.52, -3.3, -0.5, 1.5], "RPBE": [0.62, 1.4, -2.0, 0.6, 2.4], "bonds_at_the_saddle": "C–C 1.98 Å", "log10_prefactor": 12.9}, {"step": "2 H* → H2*", "times": "6.033", "values": "as above"}, {"step": "H2* → H2(g)", "times": "6.033", "values": "as above"}]}]}, "competing_reactions": {"fastest_steps_of_each_reactant_and_ligand": {"TiCpCl3*": [{"step": "TiCpCl3* → TiCpCl3(g)", "rev-vdW-DF2": [0.49, 0.49, 12.5, 13.1, 13.1], "r²SCAN+rVV10": [0.74, 0.74, 9.9, 11.1, 11.9], "optB88-vdW": [0.54, 0.54, 12.1, 12.9, 13.1], "RPBE": [-0.87, 0.0, 13.0, 13.1, 13.1], "log10_prefactor": 17.4}, {"step": "TiCpCl3* → TiCpCl2* + Cl*", "values": "as above"}, {"step": "TiCpCl3* + Si* → TiCpCl2* + SiCl*", "rev-vdW-DF2": [-1.77, 7.9, 8.6, 9.0], "r²SCAN+rVV10": [-1.63, 0.56, 5.4, 6.4, 7.2], "optB88-vdW": [-1.66, 0.33, 7.8, 8.5, 8.9], "RPBE": [-1.39, 0.46, 6.5, 7.3, 7.9], "bonds_at_the_saddle": "Ti–Cl 2.45 Å, Cl–Si 2.32 Å", "log10_prefactor": 11.4}], "SiH3CH3*": [{"step": "SiH3CH3* → SiH3CH3(g)", "rev-vdW-DF2": [0.33, 0.33, 12.5, 12.9, 13.1], "r²SCAN+rVV10": [0.33, 0.33, 12.5, 13.0, 13.1], "optB88-vdW": [0.35, 0.35, 12.3, 12.8, 13.1], "RPBE": [-0.3, 0.0, 13.0, 13.1, 13.1], "log10_prefactor": 15.8}, {"step": "SiH3CH3* → SiH2CH3* + H*", "values": "as above"}, {"step": "SiH3CH3* → SiH3* + CH3*", "rev-vdW-DF2": [-1.11, -3.2, -0.6, 1.2], "r²SCAN+rVV10": [-1.31, 1.51, -3.8, -1.1, 0.8], "optB88-vdW": [-1.02, 1.56, -4.3, -1.5, 0.5], "RPBE": [-0.85, 1.64, -5.2, -2.2, -0.2], "bonds_at_the_saddle": "C–Si 2.29 Å", "log10_prefactor": 12.2}], "(Cp)*": [{"step": "(Cp)* → cyclo[CCHCHCHCH]* + H*", "values": "as above"}, {"step": "(Cp)* → CHCHCHCHCH*", "rev-vdW-DF2": [-0.21, 0.87, 4.2, 5.6, 6.6], "r²SCAN+rVV10": [-0.2, 0.88, 4.1, 5.5, 6.5], "optB88-vdW": [-0.12, 0.97, 3.1, 4.7, 5.9], "RPBE": [0.16, 1.16, 1.1, 3.1, 4.4], "bonds_at_the_saddle": "C–C 2.21 Å", "log10_prefactor": 13.3}]}, "the_precursor_alone": {"about": "One dose and purge of the precursor on the clean face at 400 °C, in rev-vdW-DF2's simulation.", "gases_given_off_less_taken_up_per_nm2": {"H2(g)": 2.0, "TiCpCl3(g)": -0.86, "TiCl4(g)": 0.62, "TiCl3(g)": 0.034}, "left_on_each_nm2": {"Si*": 3.8, "C*": 3.5, "CHCC*": 0.19, "C2*": 0.088}, "one_of_its_routes": "1/4 TiSi2(s) + TiCpCl3(g) → 1/2 TiSi(s) + 3/4 TiCl4(g) + CHCC* + 2 H2(g) + 2 C*", "steps": [{"step": "TiCpCl3(g) → TiCpCl3*", "values": "as above"}, {"step": "TiCpCl3* → TiCpCl2* + Cl*", "values": "as above"}, {"step": "TiCpCl2* → TiCpCl* + Cl*", "values": "as above"}, {"step": "TiCpCl* → TiCl* + (Cp)*", "values": "as above"}, {"step": "(Cp)* → cyclo[CCHCHCHCH]* + H*", "values": "as above"}, {"step": "cyclo[CCHCHCHCH]* → cyclo[CCCHCHCH]* + H*", "values": "as above"}, {"step": "cyclo[CCCHCHCH]* → CCHCHCHC*", "values": "as above"}, {"step": "CCHCHCHC* → CHCHCHC* + C*", "values": "as above"}, {"step": "CHCHCHC* → CCHCHC* + H*", "values": "as above"}, {"step": "CCHCHC* → CHCHC* + C*", "values": "as above"}, {"step": "CHCHC* → CHCC* + H*", "values": "as above"}, {"step": "TiCl* → Ti* + Cl*", "times": "1/4", "values": "as above"}, {"step": "TiCl* + Cl* → TiCl2*", "times": "3/4", "rev-vdW-DF2": [0.61, 6.3, 7.5, 8.2], "r²SCAN+rVV10": [0.4, 0.54, 7.1, 8.1, 8.8], "optB88-vdW": [0.3, 0.57, 6.8, 7.8, 8.6], "RPBE": [0.35, 0.37, 8.9, 9.6, 10.1], "bonds_at_the_saddle": "Ti–Cl 3.16 Å", "log10_prefactor": 12.8}, {"step": "TiCl2* + Cl* → TiCl3*", "times": "3/4", "rev-vdW-DF2": [0.18, 0.63, 5.9, 7.1, 7.9], "r²SCAN+rVV10": [0.18, 0.71, 5.0, 6.3, 7.3], "optB88-vdW": [0.02, 0.45, 7.8, 8.6, 9.2], "RPBE": [0.4, 0.49, 7.4, 8.3, 9.0], "bonds_at_the_saddle": "Ti–Cl 3.35 Å", "log10_prefactor": 12.6}, {"step": "TiCl3* + Cl* → TiCl4*", "times": "3/4", "rev-vdW-DF2": [1.39, 1.39, -0.5, 2.0, 3.7], "r²SCAN+rVV10": [1.55, 1.55, -1.8, 0.9, 2.8], "optB88-vdW": [1.29, 1.31, -0.1, 2.3, 4.0], "RPBE": [0.34, 0.88, 4.5, 6.1, 7.2], "bonds_at_the_saddle": "Ti–Cl 2.37 Å", "log10_prefactor": 14.3}, {"step": "TiCl4* → TiCl4(g)", "times": "3/4", "rev-vdW-DF2": [0.44, 0.44, 11.6, 12.2, 12.6], "r²SCAN+rVV10": [0.45, 0.45, 11.5, 12.1, 12.5], "optB88-vdW": [0.56, 0.56, 10.3, 11.2, 11.7], "RPBE": [-0.24, 0.0, 13.0, 13.1, 13.1], "log10_prefactor": 16.1}, {"step": "2 H* → H2*", "times": "2", "values": "as above"}, {"step": "H2* → H2(g)", "times": "2", "values": "as above"}, {"step": "Ti* → Ti(s)", "times": "1/4", "values": "as above"}, {"step": "TiSi2(s) → TiSi(s) + Si*", "times": "1/2", "reaction_energy_eV": {"rev-vdW-DF2": 0.1, "r²SCAN+rVV10": 0.0, "optB88-vdW": -0.03, "RPBE": 0.07}}, {"step": "1/2 Ti(s) + Si* → 1/2 TiSi2(s)", "times": "1/2", "values": "as above"}]}, "by_thermodynamics": {"about": "Each reactant's most favourable overall reaction by itself or with the film, whatever its rate, among the calculated solids and this network's gases, by rev-vdW-DF2's free energy at 300 °C.", "TiCpCl3": {"reaction": "19/12 TiSi2(s) + TiCpCl3(g) → 19/6 SiC(s) + 11/6 TiC(s) + 3/4 TiCl4(g) + 5/2 H2(g)", "electronic energy, and free energy at 200, 300 and 400 °C with each gas at 1 bar, in eV": {"rev-vdW-DF2": [-2.31, -3.86, -4.05, -4.25], "r²SCAN+rVV10": [-2.66, -4.21, -4.41, -4.6], "optB88-vdW": [-2.83, -4.38, -4.57, -4.77], "RPBE": [-0.76, -2.31, -2.51, -2.7]}, "agreement": "The functionals agree on the sign at 300 °C, where they differ by up to 2.06 eV, or 53% of its mean size."}, "SiH3CH3": {"reaction": "SiH3CH3(g) → SiC(s) + 3 H2(g)", "electronic energy, and free energy at 200, 300 and 400 °C with each gas at 1 bar, in eV": {"rev-vdW-DF2": [-0.01, -1.2, -1.38, -1.57], "r²SCAN+rVV10": [0.08, -1.11, -1.29, -1.48], "optB88-vdW": [0.03, -1.17, -1.35, -1.53], "RPBE": [0.6, -0.59, -0.77, -0.96]}, "agreement": "The functionals agree on the sign at 300 °C, where they differ by up to 0.61 eV, or 51% of its mean size."}}, "decomposition_in_the_gas": {"method": "Single points in Gaussian bases in our DFT code, on PBE0-D3(BJ) structures, for the single steps that a search with the learned potential OrbMol-v2 found likeliest. Saddles have transition-state theory's rates, and bonds that break without one a ceiling, from rejoining at every collision. The rates are for 10 Pa of the vapour in 100 Pa of N2, and are forward ones alone, so less is lost where the products rejoin. Surfaces, chains and routes of several steps aren't counted, and can be far faster. Against 5 measured rates of silanes' and aluminium alkyls' eliminations at high pressure, the rates were off by a mean factor of 18.1 in ωB97M-V, 19.8 in PBE0-D3(BJ) and 86.0 in r²SCAN-D4. As free-energy barriers, in ωB97M-V, 8 differences between them of over 0.2 eV (0.68 on average) were 29% off, and 100% had the right sign. So ωB97M-V missed our pass mark (tenfold, with differences under 50% off and 85% right in sign). No transition metal's rate was checked, nor the slowing at low pressure. These rates aren't in the simulation.", "TiCpCl3": {"fastest_at_400_°C": "TiCpCl3 → TiCl3 + Cp", "doubts": ["Some of these results are doubtful; see the notes after them."], "log10 of a ceiling on the calculated channels' forward rate per second at 200, 300 and 400 °C": {"ωB97M-V": [-12.3, -6.8, -3.0], "PBE0-D3(BJ)": [-13.6, -7.9, -3.9], "r²SCAN-D4": [-15.0, -9.1, -4.9], "ωB97M(2)": [-17.0, -10.7, -6.3], "CCSD(T)": [-16.8, -10.5, -6.1]}, "notes_on_the_results": {"doubts": ["ωB97M-V's energy of TiCpCl3 → TiCl3 + Cp is 40 kJ/mol below CCSD(T)'s 346 (both electronic), so the main value is unsure."]}}, "SiH3CH3": {"fastest_at_400_°C": "SiH3CH3 → SiHCH3 + H2", "doubts": ["This molecule is one of the check's. At 915 °C and high pressure, ωB97M-V's rate for single molecules is 1.8 times too slow."], "log10 of the calculated channels' forward rate per second at 200, 300 and 400 °C": {"ωB97M-V": [-14.1, -9.2, -5.7], "PBE0-D3(BJ)": [-12.9, -8.2, -4.9], "r²SCAN-D4": [-12.6, -7.9, -4.7], "ωB97M(2)": [-15.1, -10.0, -6.4], "CCSD(T)": [-14.6, -9.5, -6.0]}}}}, "simulated_growth": {"about": "Simulated every 25 °C. Growth is the metal's atoms a nm² in the last cycle, and counts from 0.15. It's unlimited, as in chemical vapour deposition, if it's over 30 or if a dose of the precursor by itself still deposits over a quarter as much after 200 to 1,900 s of it, on the shared steps, which lack any traps or routes that this cycle's add. That deposit may then still be changing, by tenfold or more. What one reactant deposits otherwise is named at about that share, and etching is a net loss of the metal. Such rates assume an endless supply of gas. Self-limited growth needn't be saturated, since the cycle may clear the residues that stop a reactant by itself. A window is where growth is self-limited, the metal's share of the deposit is within 9 at.% of the film's, the precursor doesn't go on depositing with its residues, and no foreign solid is named. One is named only if it's favoured at the end of every dose (in unlimited growth, of the precursor's), among the elements and the incomplete set of compounds, nearly all binary, that were calculated. The face also has to hold over one atom a nm² of each of its foreign elements, even if only in whole ligands, so a solid may be favoured within a window too. Of several, the one that gains most for each of its atoms is named, though another may be more stable. All four functionals put every checked deposition from a halide, a carbonyl or RuO4 too far uphill, by about half of its enthalpy's mean size, so a lack of growth, or etching, may be false even where they agree.", "doubt": "The precursor's carbon has no sink in the model's main runs, so any that stays shuts the face, and limits the growth by assumption. A lack of deposition by the precursor alone, or a window's upper end, is therefore no sign that it's stable. In the other limit, if its carbon can also become graphite with no barrier, which may be too easy, the precursor alone first goes on depositing at 475 °C in rev-vdW-DF2. Only bare C atoms and chains become graphite, so any other fragments can jam the face, and delay that by over 100 K.", "rev-vdW-DF2": {"outcomes": {"50 to 325 °C": "no growth of TiSi2, with solid SiC favoured", "350 °C": "no growth of TiSi2, with solid C favoured", "375 to 575 °C": "no growth of TiSi2, with solid SiC favoured", "600 to 650 °C": "no growth of TiSi2, with solid C favoured"}, "°C": [100, 150, 200, 250, 300, 350, 400], "Ti in a cycle": [0, 0, 0, 0, 0, 0, 0], "Si in a cycle": [0, 0, 0, 0, 0, 0, 0], "Ti from the precursor alone, with no sink for its carbon": [0, 0, -0.0054, 0.022, 0, 0, 0], "Ti from the precursor alone, if its residues can form solids, and its carbon graphite, with no barrier": [0, 0, -0.0058, 0.018, 0.06, 0.091, 0.098], "still_changing_in_the_last_cycle": "600 °C", "C left in broken ligands by its first dose": [0, 0, 0, 0.028, 0.6, 4.9, 4.3], "at_400_°C_where_the_cycles_give_no_growth": {"left_on_each_nm2": {"Si*": 15, "CHCC*": 4.7, "C2*": 0.72, "CHCCCHC*": 0.072}, "most_limiting_step": "None was confirmed. Making Ti(cyclo[CCHCHCHCH])* → Ti* + cyclo[CCHCHCHCH]* ten times faster both ways raises the growth a few cycles later from 3.5e-05 to 0.00025, the most of 11 tried that pile up no residue, but that gain fades. Over the last 20 of 200 more cycles the mean growth is 7.5e-07 with that haste, and 1.6e-05 without. No other step was followed so long."}}, "r²SCAN+rVV10": {"outcomes": {"50 °C": "no growth of TiSi2", "75 to 650 °C": "no growth of TiSi2, with solid SiC favoured"}, "°C": [100, 150, 200, 250, 300, 350, 400], "Ti in a cycle": [0, 0, 0, 0, 0, 0, 0], "Si in a cycle": [0, 0, 0, 0, 0, 0, 0], "Ti from the precursor alone, with no sink for its carbon": [0, 0, 0, 0, 0.0087, 0, 0], "Ti from the precursor alone, if its residues can form solids, and its carbon graphite, with no barrier": [0, 0, 0, -0.0056, 0.013, 0.18, 0.3], "C left in broken ligands by its first dose": [0, 0, 0, 0.049, 0.43, 5.3, 6.0], "at_400_°C_where_the_cycles_give_no_growth": {"left_on_each_nm2": {"Si*": 14, "CHCC*": 3.6, "CCHCHC*": 1.5, "SiCH3*": 0.36}, "most_limiting_step": "None was confirmed. Making Ti(cyclo[CCHCHCHCH])* → Ti* + cyclo[CCHCHCHCH]* ten times faster both ways raises the growth a few cycles later from 4.7e-06 to 4.3e-05, the most of 23 tried that pile up no residue, but that gain fades. Over the last 20 of 200 more cycles the mean growth is 6.8e-06 with that haste, and 4e-06 without. No other step was followed so long."}}, "optB88-vdW": {"outcomes": {"50 to 200 °C": "no growth of TiSi2, with solid SiC favoured", "225 °C": "no growth of TiSi2, with solid C favoured", "250 to 325 °C": "no growth of TiSi2, with solid SiC favoured", "350 °C": "no growth of TiSi2, with solid C favoured", "375 to 550 °C": "no growth of TiSi2, with solid SiC favoured", "575 to 650 °C": "no growth of TiSi2, with solid C favoured"}, "°C": [100, 150, 200, 250, 300, 350, 400], "Ti in a cycle": [0, 0, 0, 0, 0, 0, 0], "Si in a cycle": [0, 0, 0, 0, 0, 0, 0], "Ti from the precursor alone, with no sink for its carbon": [0, 0, 0, 0.022, 0, 0, 0], "Ti from the precursor alone, if its residues can form solids, and its carbon graphite, with no barrier": [0, 0, 0, 0.015, 0.18, 0.31, 0.3], "still_changing_in_the_last_cycle": "575 °C", "C left in broken ligands by its first dose": [0, 0, 0, 0.067, 2.2, 5.4, 4.5], "at_400_°C_where_the_cycles_give_no_growth": {"left_on_each_nm2": {"Si*": 15, "CHCC*": 4.7, "C2*": 0.61, "C*": 0.091}, "most_limiting_step": "None was confirmed. Making Ti(cyclo[CCHCHCHCH])* → Ti* + cyclo[CCHCHCHCH]* ten times faster both ways raises the growth a few cycles later from 4.3e-06 to 1.3e-05, the most of 17 tried that pile up no residue, but that gain fades. Over the last 20 of 200 more cycles the mean growth is 1.9e-06 with that haste, and 2.2e-06 without. No other step was followed so long."}}, "RPBE": {"outcomes": {"50 to 325 °C": "no growth of TiSi2", "350 to 375 °C": "no growth of TiSi2, with solid TiC favoured", "400 °C": "no growth of TiSi2, with solid SiC favoured", "425 to 600 °C": "no growth of TiSi2, with solid C favoured", "625 to 650 °C": "no growth of TiSi2, with solid SiC favoured"}, "°C": [100, 150, 200, 250, 300, 350, 400], "Ti in a cycle": [0, 0, 0, 0, 0, 0, 0], "Si in a cycle": [0, 0, 0, 0, 0.0052, 0.014, 0.022], "Ti from the precursor alone, with no sink for its carbon": [0, 0, 0, 0, 0, 0, 0], "Ti from the precursor alone, if its residues can form solids, and its carbon graphite, with no barrier": [0, 0, 0, 0, 0, 0, 0], "still_changing_in_the_last_cycle": "400 to 425 and 550 °C", "C left in broken ligands by its first dose": [0, 0, 0, 0, 0, 0, 0], "at_400_°C_where_the_cycles_give_no_growth": {"left_on_each_nm2": {"Si*": 3.8, "C*": 3.2}, "most_limiting_step": "None was confirmed. Making SiH3CH3* → SiH2CH3* + H* ten times faster both ways raises the growth a few cycles later from 1.5e-08 to 2.5e-08, the most of 1 tried that pile up no residue, but that gain fades. Over the last 20 of 200 more cycles the mean growth is 4.8e-09 with that haste, and 5.1e-09 without. No other step was followed so long."}}, "rev-vdW-DF2, if every adsorbate crowds every other": {"50 °C": "no growth of TiSi2", "75 to 150 °C": "no growth of TiSi2, with solid SiC favoured", "175 °C": "no growth of TiSi2, with solid C favoured", "200 to 350 °C": "no growth of TiSi2, with solid SiC favoured", "375 to 650 °C": "no growth of TiSi2"}, "rev-vdW-DF2, if a metal atom can join or leave the film with one halogen, as at a kink": {"50 to 325 °C": "no growth of TiSi2, with solid SiC favoured", "350 °C": "no growth of TiSi2, with solid C favoured", "375 to 575 °C": "no growth of TiSi2, with solid SiC favoured", "600 to 650 °C": "no growth of TiSi2, with solid C favoured"}}, "one_simulated_cycle": {"about": "Cycle 100 of rev-vdW-DF2's simulation at 400 °C, on each nm². Only the largest amounts are given.", "doses": [{"dose": "TiCpCl3", "gases_given_off_less_taken_up": {}, "left_after_its_purge": {"Si*": 15, "CHCC*": 4.7, "C2*": 0.72, "CHCCCHC*": 0.072, "CCHCHC*": 0.052}, "change_in_solids": {}}, {"dose": "SiH3CH3", "gases_given_off_less_taken_up": {}, "left_after_its_purge": {"Si*": 15, "CHCC*": 4.7, "C2*": 0.72, "CHCCCHC*": 0.072, "CCHCHC*": 0.051}, "change_in_solids": {}}]}, "simulated_window_up_to_400_°C": {"rev-vdW-DF2": "none", "r²SCAN+rVV10": "none", "optB88-vdW": "none", "RPBE": "none", "agreement": "No functional has one.", "rev-vdW-DF2, if every adsorbate crowds every other": "none", "rev-vdW-DF2, if a metal atom can join or leave the film with one halogen, as at a kink": "none"}}